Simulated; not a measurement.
{"formula": "Sc2AsSe", "space_group": "Pmmn", "property": "electric field gradients and quadrupole couplings", "method": {"name": "r²SCAN", "program": "dft", "known_error": "In our tests on 74 crystals, 83 quadrupole couplings of various elements lay typically 10% from the measured ones, and within 25% four times in five, though small ones can be far off."}, "notes": ["The gradients are for atoms at rest. Vzz is the tensor's principal value of largest size. A coupling is the size of eQVzz/h, for the isotope's tabulated quadrupole moment Q (Stone, IAEA, INDC(NDS)-0833, 2021). A site's number counts its element's sites in the structure's order."], "caution": "Some of these results are doubtful; see the notes after them.", "values": {"sites": {"Sc1": {"Vzz_1e21_V_per_m2": -1.21, "asymmetry": 0.25, "isotope": "45Sc", "quadrupole_coupling_size_MHz": 6.45, "highest_NQR_line_MHz": 1.37}, "Sc2": {"Vzz_1e21_V_per_m2": 1.34, "asymmetry": 0.18, "isotope": "45Sc", "quadrupole_coupling_size_MHz": 7.13, "highest_NQR_line_MHz": 1.52}, "As": {"Vzz_1e21_V_per_m2": 2.36, "asymmetry": 0.11, "Vzz_axis": "along b (towards a neighbouring Sc)", "isotope": "75As", "quadrupole_coupling_size_MHz": 17.8, "highest_NQR_line_MHz": 8.89}, "Se": {"Vzz_1e21_V_per_m2": -1.06, "asymmetry": 0.14}}}, "structure": {"origin_choice": 2, "cell": {"a": 3.868, "b": 5.461, "c": 7.762}, "sites": [["Sc", "2a", 0.25, 0.25, 0.1156], ["Sc", "2a", 0.25, 0.25, 0.6396], ["As", "2b", 0.25, 0.75, 0.1253], ["Se", "2b", 0.25, 0.75, 0.6211]], "relaxed_in": "r²SCAN", "starting_structure": "a calculated one from the Alexandria database"}, "ground_state": {"method": "r²SCAN", "program": "dft", "energy_above_hull_meV_per_atom": 9, "magnetic_order": "none"}, "notes_on_the_results": {"notes": ["By Löwdin's projections, As's p orbital along the axis of Vzz holds 1.38 electrons, and the two across it 1.40 each on average. These counts move charge from anions to cations, so they compare only between sites with like neighbours, and to about 0.03 electron. In our tests an imbalance of under 0.2 electron followed the gradient poorly.", "At Sc1, Sc2 and Se, a coarser mesh of k-points may change the gradient by up to a quarter, or by 0.04 × 10²¹ V/m² where it is small.", "The remaining notes are on the crystal's structure and ground state.", "The crystal lies 9 meV per atom above another structure of this formula, one from Alexandria in space group P6_3/mmc."]}, "run_times": {"this_property": ["r²SCAN single point with electric field gradients, 2 runs (8 atoms): 15 s (1,056 k-points) and 20 s (2,464 k-points) on 16 vCPUs (AMD EPYC).", "r²SCAN single point (8 atoms, 560 k-points): 30 s on 4 vCPUs (AMD EPYC).", "Together these used 11 vCPU-minutes."]}}